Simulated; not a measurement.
{"defect": "a vacancy of S", "passivant": "2 H", "place": "1.5 Å into the monolayer MoS₂ from interface 1, monolayer MoS₂ under amorphous Al₂O₃", "stack": "amorphous Al₂O₃ on monolayer MoS₂", "series": ["the passivants of one S vacancy (at S24, a vacancy of S) in a stack of amorphous Al₂O₃ on monolayer MoS₂, by the passivant"], "model": "The clean cell has 210 atoms and is 12.7 × 11.0 Å in the plane. It repeats 6 Å of monolayer MoS₂ and 13 Å of amorphous Al₂O₃, with no vacuum. The periodic stack alternates unstrained monolayer MoS₂ with amorphous Al₂O₃, whose outermost O atoms are 11 Å apart, across van der Waals gaps. The oxide's faces have 2.9 hydroxyl groups per nm². The oxide was melted and quenched alone, between flat walls, on the learned potential NEP89, and then annealed on the learned potential PET-MAD, while a restraint kept the film from polarising along the normal. This one was chosen from 8 that r²SCAN+rVV10 relaxed, by their energies, gaps, built-in fields and odd coordinations. r²SCAN+rVV10 aged it by keeping whichever of 168 local disturbances lowered it, and relaxed its atoms and its period. It is one model of many possible local structures. The disorder of so small a cell leaves a built-in field of about 0.4 V/nm in the film, in HSE06, which shifts its levels with depth.", "method": "Plane-wave PAW DFT in our DFT code, with waves that fade out about a cutoff of 510 eV and end at 561, the one k-point (¼, ¼, ¼) and 0.01 eV of Gaussian smearing. The meta-GGA r²SCAN and the screened hybrid HSE06 each relaxed all the atoms, at a fixed lattice. In this stack r²SCAN has rVV10 and HSE06 has D3(BJ), and the others have no dispersion. In the model that corrects for periodic images, the sheet has its bulk crystal's permittivities over one layer's spacing, and a further 0.6 Å of vacuum, with smoothed edges, parts it from the insulator on each side. That width was fitted to the far atoms' potentials in 58 charged states of such stacks with glasses, and in five with h-BN. The learned potential PET-MAD, which knows no charge, relaxed 48 starts of the bare defect and 56 with the passivant, and proposed their forms. Rough neutral single points, and then the relaxed states' orbitals, suggested which charges could be stable with the Fermi level between about -0.3 and 2.4 eV on HSE06's scale below. No charge past ±4 was tried, nor past ±2 in a cell that differs from the clean one only by an O atom or an added H. r²SCAN relaxed the likeliest forms, and any that were built by rule, with the charge +4, +3, +2, +1, 0, −1, −2, −3 or −4 when bare and +4, +3, +2, +1, 0, −1 or −2 with the passivant. In each charge that the bare defect or the passivated one held, it also relaxed any new form among the lowest two that another learned potential found from those forms and 32 or more distortions. For the bare and the passivated defect that search had two rounds, whose starts and forms are counted together, repeats included. The second had more and other distortions, and handed up to twice as many forms to r²SCAN. In the end each charge's Gaussian was moved across the layers from the defect's centre, by its fitted dipole over that charge and by 4 Å at most. The dipole was fitted again there, and that correction is the one used unless it gave a lower energy. The forms were then ranked again. HSE06 relaxed the lowest of them, and further starts. Each charge's lowest state was then solved again with a free spin and a search for lower electronic states. A charge counts only if it stays at the defect, and its periodic images are removed by this study's own solution of Komsa and Pasquarello's model for layered dielectrics. The single points are only of the charges that HSE06 holds. So small a cell can't show a shallow level. A layer's band edges are calculated apart, in the same functional on a k-mesh, and lined up by the potential at its inner atoms. They are the bulk material's, and lack a thin layer's confinement, though a monolayer's are those of the lone sheet. A crystal's have r²SCAN's shift from spin–orbit coupling, which nothing else has, and a glass's lie in the tails of its bands. No energy has vibrations or temperature.", "known_errors": "Against 10 measured activation energies of H₂'s reaction with dangling bonds and of the H's loss, with zero-point terms, HSE06 was 0.35 eV off on average (16% of their size). That missed our marks, but beat predicting no change between like cases. The others' mean misses were: HISS 0.36 eV (17%), r²SCAN 0.39 eV (18%). At the Si and Ge of a channel, its barriers counted from H₂ in the gas were on average 0.33 eV too low (21%), and its energies to free an H atom 0.48 eV too high (18%). Some of the measured barriers count from H₂ dissolved in the oxide, which could move that first error by 0.1 eV (6%) either way. Those are all in Si, SiGe, SiC or SiO₂, and no other material's, passivant's or step's energy was checked. r²SCAN's anharmonic X–H stretches were on average 2.6% from 12 measured ones, some of them on free surfaces. That failed our check, as it did no better between like cases than predicting no change. Against 10 measured levels of dangling bonds at Si and SiC under SiO₂, HSE06 was 0.58 eV off on average (28% of the gap). That failed our check, as it did no better between like cases than predicting no change. On Si its +1/0 levels were on average 0.31 eV too low (28%), and its 0/−1 levels 0.13 eV too high (12%). On SiC those of a C adatom over a second-layer C, which may not be the measured centre, were 2.01 eV too high (62%). Against 46 measured levels of main-group defects in bulk crystals, placed in the middle of such stacks' channels, HSE06 gave a value for 43, and was 0.13 eV off on average (7% of the gap). That missed our marks, but beat predicting no change between like cases. Against 24 measured levels of transition metals placed likewise, HSE06 was 0.18 eV off on average (13% of the gap). That passed our check. Against 9 measured levels in insulators, which are less surely assigned, HSE06 gave a value for 7, and was 0.54 eV off on average (8% of the insulator's calculated gap), mostly too low. That missed our marks, but beat predicting no change between like cases. Against 36 measured valence offsets at insulators, HSE06 was 0.73 eV off on average (36% of their size), mostly too low. That missed our marks, but beat predicting no change between like cases. HSE06's isotropic hyperfine couplings were a median of 22% from 9 measured ones. That missed our marks, but beat predicting no change between like cases. This stack's HSE06 barrier for holes from MoS₂ into amorphous Al₂O₃, as a mean over its interfaces, is 2.48 eV (75%) under one laboratory's measurement, which was probably on sapphire. A 4×4 k-mesh moved r²SCAN's formation energies of seven defects by up to 0.03 eV (about 1%) in a stack on Si that is 12 Å wide, and a Si vacancy's by 0.18 eV (about 5%) in one of 11 Å. The search for forms had one round unless the method says two, and it can miss a lower one, above all in a glass. After one round, a harder search put some charge over 0.1 eV lower in r²SCAN in 18 of 70 random defects, by 0.55 eV on average (19% of those formation energies) and up to 1.3. After two, a third round did so in 8 of 50 others, by 0.47 eV on average (23% of those formation energies) and up to 1.0. A state with fewer than two unpaired electrons had our DFT code's light search for lower electronic states, and its standard one lowered none of 180 such states. In 139 defects, VASP's r²SCAN levels on the same structures differed by 0.02 eV on average (0.8% of the first layer's HSE06 gap). In 73 cases drawn at random, a wider search from another seed found a passivated form over 0.1 eV lower in r²SCAN for 21, by up to 3.44 eV (74% of its binding energy). In 69 cases, VASP's r²SCAN binding energy on the same structures differed by 0.03 eV on average (0.5%).", "notes": ["The lone interstitial: In HSE06's charge +1 it brings the new bonds Al49–O129, Al58–O141, Al99–O135 and O163–H211.", "At a level outside the gap of monolayer MoS₂, one of the two charges would in time give its carrier to those bands. It stays at the defect here, since this thin cell's gap is wider or its own atoms hold it.", "Bare: HSE06's charge −1 has opposed spins, and is a broken-symmetry state."], "conventions": "Edges, levels and orbitals count from each functional's own valence edge of monolayer MoS₂, where that layer comes nearest to the bare defect, though a lone interstitial inside that layer counts from the edge at its own place. A built-in field makes that edge vary with depth, which moves any energy that changes the charge. A binding energy is what it takes to remove the passivant, and a reaction energy is negative where passivation gives energy off. An energy at an edge or at mid-gap has the Fermi level there in monolayer MoS₂, and each defect in its lowest held charge. Atoms keep their numbers in the clean stack, added ones follow those, and z runs across the layers. Each near atom is at its periodic image nearest the defect, so a bond may cross the cell's edge. An IAO charge is an atom's charge in our DFT code's intrinsic atomic orbitals.", "band_edges_eV": {"HSE06": {"monolayer MoS₂": {"valence": 0.0, "conduction": 2.12}, "amorphous Al₂O₃": {"valence": -0.53, "conduction": 4.9}}, "HISS": {"monolayer MoS₂": {"valence": 0.0, "conduction": 2.14}, "amorphous Al₂O₃": {"conduction": 5.46}}, "TASK": {"monolayer MoS₂": {"valence": 0.0, "conduction": 1.76}, "amorphous Al₂O₃": {"valence": -0.02, "conduction": 6.09}}, "r²SCAN": {"monolayer MoS₂": {"valence": 0.0, "conduction": 1.73}, "amorphous Al₂O₃": {"valence": -0.01, "conduction": 4.28}}}, "binding_energy_eV": {"against 2 free H atoms": {"with both in charge +1": {"HSE06": 7.35, "HISS": 7.57}, "with both in charge 0": {"HSE06": 6.33, "HISS": 6.63, "r²SCAN": 5.99}, "with both in charge −1": {"HSE06": 5.07, "HISS": 4.97, "r²SCAN": 5.03}, "at the valence edge": {"HSE06": 8.11, "HISS": 8.19, "r²SCAN": 7.53}, "at mid-gap": {"HSE06": 6.39, "HISS": 6.63, "r²SCAN": 6.08}, "at the conduction edge": {"HSE06": 5.62, "HISS": 5.63, "r²SCAN": 5.56}}, "against 2 separate atoms of interstitial H, as found at one place 1.0 Å into the amorphous Al₂O₃": {"at mid-gap, where HSE06 gives that the charge +1": {"HSE06": -0.65, "r²SCAN": -0.38}, "at the conduction edge, where HSE06 gives that the charge +1": {"HSE06": 0.7, "r²SCAN": 0.83}}}, "reaction_energy_at_mid-gap_eV": {"exchanging atoms with H₂ molecules": {"HSE06": -1.85, "HISS": -2.1, "r²SCAN": -1.41}}, "effect on the gap of monolayer MoS₂": {"bare, it has a deep level in the gap; with the passivant, it has a deep level in the gap": ["HSE06", "HISS", "TASK", "r²SCAN"]}, "lowest_held_charges_as_the_Fermi_level_rises_through_that_gap": {"bare": {"HSE06": ["+1", "0", "−1"], "HISS": ["+1", "0", "−1", "−2"], "TASK": ["0", "−1"], "r²SCAN": ["0", "−1"]}, "passivated": {"HSE06": ["+2", "+1", "0"], "HISS": ["+2", "+1", "0"], "TASK": ["+2", "+1", "0"], "r²SCAN": ["+2", "+1", "0"]}}, "charge_transition_levels_eV": {"bare": {"+1/0": {"HSE06": 0.1, "HISS": 0.05}, "0/−1": {"HSE06": 1.41, "HISS": 1.15, "TASK": 1.46, "r²SCAN": 1.29}, "−1/−2": {"HSE06": 2.2, "HISS": 2.13, "TASK": 2.24, "r²SCAN": 1.88}}, "passivated": {"+1/0": {"HSE06": 1.12, "HISS": 0.98, "TASK": 1.18, "r²SCAN": 0.96}, "0/−1": {"HSE06": 2.67, "HISS": 2.81, "TASK": 2.58}}}, "agreement_of_the_functionals": {"spread_of_the_binding_energy_at_mid-gap": "0.55 eV, or 9% of HSE06's binding energy", "all_give_the_reaction_with_the_elements_one_sign": true}, "bare_at_mid-gap_in_HSE06": [{"charge": "0", "net_spin_moment_mu_B": 0, "atoms": [{"atom": "Mo38", "bonds_angstrom": {"S25": 2.354, "S27": 2.37, "S28": 2.371, "S40": 2.373, "S39": 2.382}, "iao_charge": 0.37, "iao_charge_in_the_clean_stack": 0.41}, {"atom": "Mo35", "bonds_angstrom": {"S25": 2.355, "S22": 2.374, "S37": 2.375, "S21": 2.383, "S36": 2.384}, "iao_charge": 0.38, "iao_charge_in_the_clean_stack": 0.41}, {"atom": "Mo23", "bonds_angstrom": {"S25": 2.356, "S11": 2.364, "S14": 2.381, "S13": 2.381, "S10": 2.383}, "iao_charge": 0.38, "iao_charge_in_the_clean_stack": 0.41}], "distances_across_the_defect_angstrom": {"Mo38–Mo35": 3.07, "Mo38–Mo23": 3.07, "Mo35–Mo23": 3.08}, "largest_move_of_a_host_atom_angstrom": {"within 5 Å": 0.14, "beyond": 0.1}, "localised_orbitals": [{"eV": -0.17, "spin": "both", "filling": 1.0, "share_on_the_near_atoms": 0.47, "largest_shares": {"Mo23": 0.1, "Mo35": 0.1, "Mo38": 0.1, "Mo41": 0.04}}, {"eV": 1.76, "spin": "both", "filling": 0.0, "share_on_the_near_atoms": 0.74, "largest_shares": {"Mo35": 0.23, "Mo38": 0.2, "Mo23": 0.14}}, {"eV": 1.79, "spin": "both", "filling": 0.0, "largest_shares": {"Mo23": 0.24, "Mo38": 0.18, "Mo35": 0.16}}], "included_correction_for_periodic_images_eV": 0.0}], "passivated_in_HSE06": [{"charge": "+2", "net_spin_moment_mu_B": 0, "atoms": [{"atom": "H211", "bonds_angstrom": {"O191": 0.96}, "iao_charge": 0.38}, {"atom": "H212", "bonds_angstrom": {"Mo38": 2.035, "Mo23": 2.041, "Mo35": 2.053}, "bond_angles_degrees": [98.6, 98.6, 98.8], "iao_charge": -0.24}, {"atom": "Mo38", "bonds_angstrom": {"H212": 2.035, "S28": 2.371, "S27": 2.373, "S40": 2.375, "S25": 2.38, "S39": 2.38}, "iao_charge": 0.45, "iao_charge_in_the_clean_stack": 0.41}, {"atom": "Mo35", "bonds_angstrom": {"H212": 2.053, "S37": 2.377, "S22": 2.378, "S25": 2.38, "S21": 2.382, "S36": 2.384}, "iao_charge": 0.47, "iao_charge_in_the_clean_stack": 0.41}, {"atom": "Mo23", "bonds_angstrom": {"H212": 2.041, "S11": 2.366, "S25": 2.378, "S14": 2.38, "S10": 2.381, "S13": 2.382}, "iao_charge": 0.46, "iao_charge_in_the_clean_stack": 0.41}, {"atom": "O191", "bonds_angstrom": {"H211": 0.96, "Al105": 1.87, "Al102": 1.873}, "bond_angles_degrees": [100.8, 115.2, 123.6], "iao_charge_in_the_clean_stack": -0.82}, {"atom": "H204", "bonds_angstrom": {"O121": 0.975}, "iao_charge": 0.4, "iao_charge_in_the_clean_stack": 0.39}], "distances_across_the_defect_angstrom": {"Mo38–Mo23": 3.09, "Mo38–Mo35": 3.1, "Mo35–Mo23": 3.11}, "new_bonds_angstrom": {"Mo23–H212": 2.04, "Mo35–H212": 2.05, "Mo38–H212": 2.03, "O121–H204": 0.97, "O191–H211": 0.96}, "broken_bonds_angstrom": {"O191–H204": 1.79}, "largest_move_of_a_host_atom_angstrom": {"within 5 Å": 0.74, "beyond": 0.5}, "localised_orbitals": [{"eV": 0.88, "spin": "both", "filling": 0.0, "share_on_the_near_atoms": 0.71, "largest_shares": {"Mo35": 0.24, "Mo38": 0.14, "Mo23": 0.14, "H212": 0.08}}, {"eV": 0.91, "spin": "both", "filling": 0.0, "share_on_the_near_atoms": 0.72, "largest_shares": {"Mo23": 0.2, "Mo38": 0.2, "Mo35": 0.1, "H212": 0.09}}], "included_correction_for_periodic_images_eV": 0.27}, {"charge": "+1", "net_spin_moment_mu_B": 1, "atoms": [{"atom": "H211", "bonds_angstrom": {"O191": 0.962}, "iao_charge": 0.39}, {"atom": "H212", "bonds_angstrom": {"Mo38": 1.912, "Mo35": 1.927}, "bond_angles_degrees": [104.4], "iao_charge": -0.21}, {"atom": "Mo38", "bonds_angstrom": {"H212": 1.912, "S40": 2.362, "S39": 2.378, "S25": 2.381, "S27": 2.386, "S28": 2.398}, "iao_charge": 0.42, "iao_charge_in_the_clean_stack": 0.41}, {"atom": "Mo35", "bonds_angstrom": {"H212": 1.927, "S37": 2.365, "S36": 2.381, "S25": 2.381, "S21": 2.393, "S22": 2.403}, "iao_charge": 0.44, "iao_charge_in_the_clean_stack": 0.41}, {"atom": "Mo23", "bonds_angstrom": {"S11": 2.356, "S14": 2.373, "S25": 2.375, "S13": 2.389, "S10": 2.393}, "iao_charge": 0.44, "iao_charge_in_the_clean_stack": 0.41}, {"atom": "O191", "bonds_angstrom": {"H211": 0.962, "Al102": 1.86, "Al105": 1.864}, "bond_angles_degrees": [101.8, 115.3, 123.8], "iao_charge_in_the_clean_stack": -0.82}, {"atom": "H204", "bonds_angstrom": {"O121": 0.974}, "iao_charge": 0.4, "iao_charge_in_the_clean_stack": 0.39}], "distances_across_the_defect_angstrom": {"Mo38–Mo35": 3.03, "Mo38–Mo23": 3.18, "Mo35–Mo23": 3.18}, "new_bonds_angstrom": {"Mo35–H212": 1.93, "Mo38–H212": 1.91, "O121–H204": 0.97, "O191–H211": 0.96}, "broken_bonds_angstrom": {"O191–H204": 1.82}, "largest_move_of_a_host_atom_angstrom": {"within 5 Å": 0.73, "beyond": 0.2}, "hirshfeld_spins": {"Mo23": 0.73}, "hyperfine_couplings_MHz": [{"atom": "Mo23", "isotope": "Mo-95", "isotropic": 48.7, "principal_values": [14.7, 39.6, 91.8]}, {"atom": "H212", "isotope": "H-1", "isotropic": -16.5, "principal_values": [-24.2, -22.0, -3.4]}, {"atom": "Mo38", "isotope": "Mo-95", "isotropic": 10.9, "principal_values": [4.2, 11.2, 17.3]}, {"atom": "Mo35", "isotope": "Mo-95", "isotropic": 8.0, "principal_values": [3.0, 9.0, 12.0]}], "localised_orbitals": [{"eV": 0.23, "spin": "up", "filling": 1.0, "share_on_the_near_atoms": 0.67, "largest_shares": {"Mo23": 0.35, "Mo38": 0.07, "H212": 0.06, "Mo35": 0.05}}, {"eV": 1.43, "spin": "up", "filling": 0.0, "share_on_the_near_atoms": 0.72, "largest_shares": {"Mo35": 0.24, "Mo38": 0.23, "H212": 0.08, "Mo23": 0.06}}, {"eV": 1.54, "spin": "down", "filling": 0.0, "share_on_the_near_atoms": 0.71, "largest_shares": {"Mo35": 0.24, "Mo38": 0.23, "H212": 0.09, "Mo23": 0.05}}, {"eV": 1.76, "spin": "down", "filling": 0.0, "share_on_the_near_atoms": 0.6, "largest_shares": {"Mo23": 0.24, "Mo38": 0.08, "Mo35": 0.08, "H212": 0.06}}], "included_correction_for_periodic_images_eV": 0.13, "near_atoms_angstrom": {"S10": [-1.06, -1.24, -0.42], "H212": [0.79, 1.61, -0.95], "Mo23": [-1.11, 0.52, -2.04], "S21": [2.06, -1.24, -0.41], "Mo35": [2.07, -1.96], "S13": [-2.62, 1.43, -0.44], "H211": [-1.11, -2.82, 1.42], "O109": [0.75, -0.98, 3.15], "O124": [-2.01, -0.38, 3.08], "Mo38": [0.56, 3.21, -1.96], "S25": [0.5, 1.43, -3.54], "S11": [-1.1, -1.34, -3.49], "S36": [3.63, 1.46, -0.4], "O191": [-0.9, -3.07, 2.32], "Al102": [-0.95, -1.69, 3.56], "S7": [0.52, -4.05, -0.41], "S22": [2.09, -1.28, -3.48], "S27": [-1.04, 4.11, -0.44], "H204": [0.81, -3.7, 2.39], "S39": [2.09, 4.15, -0.39], "S14": [-2.7, 1.45, -3.53], "S2": [-2.66, -4.06, -0.38], "O121": [1.69, -3.73, 2.81], "S37": [3.66, 1.42, -3.49], "S28": [-1.04, 4.17, -3.46], "O137": [-2.51, -2.95, 4.21], "Al105": [-1.75, -4.44, 3.25], "S40": [2.08, 4.19, -3.49]}}, {"charge": "0", "net_spin_moment_mu_B": 2, "atoms": [{"atom": "H211", "bonds_angstrom": {"O191": 0.965}, "iao_charge": 0.39}, {"atom": "H212", "bonds_angstrom": {"Mo23": 2.03, "Mo38": 2.031, "Mo35": 2.035}, "bond_angles_degrees": [100.6, 100.8, 101.2], "iao_charge": -0.2}, {"atom": "Mo38", "bonds_angstrom": {"H212": 2.031, "S28": 2.376, "S40": 2.377, "S27": 2.385, "S25": 2.388, "S39": 2.392}, "iao_charge": 0.4, "iao_charge_in_the_clean_stack": 0.41}, {"atom": "Mo35", "bonds_angstrom": {"H212": 2.035, "S22": 2.378, "S37": 2.379, "S25": 2.391, "S21": 2.394, "S36": 2.4}, "iao_charge": 0.41, "iao_charge_in_the_clean_stack": 0.41}, {"atom": "Mo23", "bonds_angstrom": {"H212": 2.03, "S11": 2.373, "S14": 2.382, "S25": 2.39, "S13": 2.394, "S10": 2.397}, "iao_charge": 0.41, "iao_charge_in_the_clean_stack": 0.41}, {"atom": "O191", "bonds_angstrom": {"H211": 0.965, "Al102": 1.849, "Al105": 1.858}, "bond_angles_degrees": [102.6, 115.7, 124.8], "iao_charge_in_the_clean_stack": -0.82}, {"atom": "H204", "bonds_angstrom": {"O121": 0.973}, "iao_charge": 0.4, "iao_charge_in_the_clean_stack": 0.39}], "distances_across_the_defect_angstrom": {"Mo38–Mo23": 3.13, "Mo38–Mo35": 3.13, "Mo35–Mo23": 3.14}, "new_bonds_angstrom": {"Mo23–H212": 2.03, "Mo35–H212": 2.04, "Mo38–H212": 2.03, "O121–H204": 0.97, "O191–H211": 0.96}, "broken_bonds_angstrom": {"O191–H204": 1.85}, "largest_move_of_a_host_atom_angstrom": {"within 5 Å": 0.75, "beyond": 0.27}, "hirshfeld_spins": {"Mo23": 0.64, "Mo35": 0.64}, "hyperfine_couplings_MHz": [{"atom": "H212", "isotope": "H-1", "isotropic": -58.7, "principal_values": [-70.3, -53.0, -52.7]}, {"atom": "Mo38", "isotope": "Mo-95", "isotropic": 28.4, "principal_values": [17.4, 19.9, 47.9]}, {"atom": "Mo23", "isotope": "Mo-95", "isotropic": 27.1, "principal_values": [16.2, 19.0, 46.1]}, {"atom": "Mo35", "isotope": "Mo-95", "isotropic": 27.0, "principal_values": [16.1, 18.9, 46.1]}], "localised_orbitals": [{"eV": 0.94, "spin": "up", "filling": 1.0, "share_on_the_near_atoms": 0.72, "largest_shares": {"Mo38": 0.26, "Mo23": 0.19, "H212": 0.08, "Mo35": 0.06}}, {"eV": 0.98, "spin": "up", "filling": 1.0, "share_on_the_near_atoms": 0.72, "largest_shares": {"Mo35": 0.28, "Mo23": 0.15, "Mo38": 0.09, "H212": 0.08}}, {"eV": 2.52, "spin": "down", "filling": 0.0, "largest_shares": {"Mo35": 0.16, "Mo23": 0.12, "Mo38": 0.11, "H212": 0.07}}, {"eV": 2.53, "spin": "down", "filling": 0.0, "share_on_the_near_atoms": 0.59, "largest_shares": {"Mo38": 0.16, "Mo23": 0.14, "Mo35": 0.09, "H212": 0.08}}], "included_correction_for_periodic_images_eV": -0.1}, {"charge": "−1", "net_spin_moment_mu_B": 1, "atoms": [{"atom": "H211", "bonds_angstrom": {"O191": 0.966}, "iao_charge": 0.39}, {"atom": "H212", "bonds_angstrom": {"Mo23": 1.915, "Mo38": 2.072, "Mo35": 2.128}, "bond_angles_degrees": [93.6, 102.2, 107.1], "iao_charge": -0.18}, {"atom": "Mo38", "bonds_angstrom": {"H212": 2.072, "S40": 2.348, "S39": 2.382, "S25": 2.385, "S27": 2.401, "S28": 2.402}, "iao_charge": 0.32, "iao_charge_in_the_clean_stack": 0.41}, {"atom": "Mo35", "bonds_angstrom": {"H212": 2.128, "S37": 2.383, "S25": 2.385, "S22": 2.393, "S21": 2.395, "S36": 2.403}, "iao_charge": 0.41, "iao_charge_in_the_clean_stack": 0.41}, {"atom": "Mo23", "bonds_angstrom": {"H212": 1.915, "S11": 2.365, "S14": 2.376, "S10": 2.395, "S13": 2.398, "S25": 2.4}, "iao_charge": 0.33, "iao_charge_in_the_clean_stack": 0.41}, {"atom": "O191", "bonds_angstrom": {"H211": 0.966, "Al102": 1.835, "Al105": 1.852}, "bond_angles_degrees": [103.9, 116.3, 124.5], "iao_charge": -0.79, "iao_charge_in_the_clean_stack": -0.82}, {"atom": "H204", "bonds_angstrom": {"O121": 0.971}, "iao_charge": 0.4, "iao_charge_in_the_clean_stack": 0.39}], "distances_across_the_defect_angstrom": {"Mo38–Mo35": 3.06, "Mo35–Mo23": 3.15, "Mo38–Mo23": 3.21}, "new_bonds_angstrom": {"Mo23–H212": 1.91, "Mo35–H212": 2.13, "Mo38–H212": 2.07, "Al58–O141": 2.08, "O121–H204": 0.97, "O191–H211": 0.97}, "broken_bonds_angstrom": {"O191–H204": 1.93}, "largest_move_of_a_host_atom_angstrom": {"within 5 Å": 0.8, "beyond": 0.49}, "hirshfeld_spins": {"Mo35": 0.7, "Mo38": 0.22, "Mo23": 0.15, "Mo45": -0.12}, "hyperfine_couplings_MHz": [{"atom": "Mo35", "isotope": "Mo-95", "isotropic": 58.7, "principal_values": [32.2, 43.3, 100.6]}, {"atom": "H212", "isotope": "H-1", "isotropic": -45.3, "principal_values": [-57.1, -51.7, -27.2]}, {"atom": "Mo38", "isotope": "Mo-95", "isotropic": 25.1, "principal_values": [10.9, 19.8, 44.7]}, {"atom": "Mo23", "isotope": "Mo-95", "isotropic": 16.4, "principal_values": [5.5, 16.3, 27.3]}], "localised_orbitals": [{"eV": 1.83, "spin": "up", "filling": 1.0, "share_on_the_near_atoms": 0.72, "largest_shares": {"Mo35": 0.33, "Mo23": 0.15, "H212": 0.08, "Mo38": 0.05}}, {"eV": 2.01, "spin": "up", "filling": 1.0, "share_on_the_near_atoms": 0.71, "largest_shares": {"Mo38": 0.33, "Mo23": 0.15, "H212": 0.08, "Mo35": 0.07}}, {"eV": 2.25, "spin": "down", "filling": 1.0, "share_on_the_near_atoms": 0.67, "largest_shares": {"Mo38": 0.25, "Mo23": 0.2, "H212": 0.09, "Mo35": 0.05}}, {"eV": 3.36, "spin": "down", "filling": 0.0, "share_on_the_near_atoms": 0.39, "largest_shares": {"Mo35": 0.1, "Mo26": 0.07, "Mo23": 0.07, "Mo38": 0.07}}], "included_correction_for_periodic_images_eV": 0.22}], "higher_forms_with_the_passivant": {"charge +2": {"HSE06": [{"eV_higher": 0.4, "net_spin_moment_mu_B": 0, "new_bonds_angstrom": {"Mo23–H212": 2.05, "Mo35–H212": 2.05, "Mo38–H212": 2.04, "O141–H211": 0.96}}], "r²SCAN": [{"eV_higher": 0.06, "net_spin_moment_mu_B": 0, "new_bonds_angstrom": {"Mo23–H212": 2.04, "Mo35–H212": 2.05, "Mo38–H212": 2.03, "O121–H204": 0.98, "O191–H211": 0.97}, "broken_bonds_angstrom": {"O191–H204": 1.76}}, {"eV_higher": 0.38, "net_spin_moment_mu_B": 0, "new_bonds_angstrom": {"Mo23–H212": 2.05, "Mo35–H212": 2.05, "Mo38–H212": 2.03, "O141–H211": 0.97}}, {"eV_higher": 2.7, "net_spin_moment_mu_B": 0, "new_bonds_angstrom": {"Mo20–H211": 1.87, "Mo23–H211": 1.83, "Mo23–H212": 2.13, "Mo35–H211": 1.82, "Mo35–H212": 2.08, "Mo38–H212": 2.0}}, {"eV_higher": 2.99, "net_spin_moment_mu_B": 0, "new_bonds_angstrom": {"S21–H211": 1.42, "Mo23–H212": 2.07, "Mo35–H211": 2.02, "Mo35–H212": 1.97, "Mo38–H212": 2.07}}, {"eV_higher": 3.04, "net_spin_moment_mu_B": 0, "new_bonds_angstrom": {"Mo23–H211": 2.1, "Mo35–H211": 2.05, "Mo38–H211": 1.96, "Mo38–H212": 1.99, "S39–H212": 1.43}}]}, "charge +1": {"r²SCAN": [{"eV_higher": 0.38, "net_spin_moment_mu_B": 1, "new_bonds_angstrom": {"Mo23–H212": 1.99, "Mo35–H212": 2.15, "Mo38–H212": 1.98, "O141–H211": 0.97}}, {"eV_higher": 2.05, "net_spin_moment_mu_B": 1, "new_bonds_angstrom": {"Mo23–H211": 1.89, "Mo23–H212": 1.82, "Mo26–H212": 1.93, "Mo35–H211": 1.94, "Mo38–H212": 1.85}}, {"eV_higher": 2.13, "net_spin_moment_mu_B": 1, "new_bonds_angstrom": {"Mo23–H211": 1.89, "Mo23–H212": 1.89, "Mo35–H211": 1.81, "Mo38–H212": 1.82}}, {"eV_higher": 2.32, "net_spin_moment_mu_B": 1, "new_bonds_angstrom": {"Mo35–H211": 1.82, "H211–H212": 0.9}}, {"eV_higher": 2.39, "net_spin_moment_mu_B": 1, "new_bonds_angstrom": {"S21–H211": 1.47, "Mo23–H212": 2.02, "Mo35–H211": 1.92, "Mo35–H212": 2.1, "Mo38–H212": 1.99}}]}, "charge 0": {"HSE06": [{"eV_higher": 0.32, "net_spin_moment_mu_B": 0, "new_bonds_angstrom": {"Mo23–H212": 1.84, "Mo35–H212": 2.16, "Mo38–H212": 2.15, "O121–H204": 0.97, "O191–H211": 0.96}, "broken_bonds_angstrom": {"O191–H204": 1.86}}], "r²SCAN": [{"eV_higher": 0.04, "net_spin_moment_mu_B": 2, "new_bonds_angstrom": {"Mo23–H212": 2.03, "Mo35–H212": 2.04, "Mo38–H212": 2.02, "O121–H204": 0.98, "O191–H211": 0.98}, "broken_bonds_angstrom": {"O191–H204": 1.82}}, {"eV_higher": 0.18, "net_spin_moment_mu_B": 0, "new_bonds_angstrom": {"Mo23–H212": 1.85, "Mo35–H212": 2.17, "Mo38–H212": 2.13, "O121–H204": 0.98, "O191–H211": 0.97}, "broken_bonds_angstrom": {"O191–H204": 1.85}}, {"net_spin_moment_mu_B": 0, "new_bonds_angstrom": {"Mo23–H212": 2.13, "Mo35–H212": 2.15, "Mo38–H212": 1.86, "O141–H211": 0.97}}, {"eV_higher": 1.06, "net_spin_moment_mu_B": 0, "new_bonds_angstrom": {"Mo23–H211": 1.78, "Mo35–H211": 1.98, "Mo35–H212": 2.12, "Mo38–H212": 1.73}}, {"eV_higher": 1.88, "net_spin_moment_mu_B": 0, "new_bonds_angstrom": {"Mo20–H211": 1.93, "Mo23–H211": 1.88, "Mo35–H211": 1.84, "Mo35–H212": 1.83, "Mo38–H212": 2.04}}]}, "charge −1": {"r²SCAN": [{"eV_higher": 0.06, "net_spin_moment_mu_B": 1, "new_bonds_angstrom": {"Mo23–H212": 1.69, "Mo35–H211": 1.89, "Mo38–H211": 1.84}}]}}, "charges_tried_and_not_held_with_the_passivant": {"r²SCAN": {"+4": "a hole lay in the stack's own filled states, wholly or in part", "+3": "a hole lay in the stack's own filled states, wholly or in part"}}, "run_times": ["r²SCAN relaxation in our DFT code, 61 runs (209 to 211 atoms): 71 to 1,337 s each on 16 vCPUs (AMD EPYC, AMD EPYC 9755, Intel Xeon, Intel Xeon 6975P-C).", "search of the defect's forms with the learned potential PET-MAD, 6 runs (209 to 211 atoms): 142 to 446 s each on 16 vCPUs (AMD EPYC, Intel Xeon).", "r²SCAN single point with a search for lower states in our DFT code, 10 runs (209 to 211 atoms): 176 to 1,558 s each on 16 vCPUs (AMD EPYC, Intel Xeon, Intel Xeon 6975P-C).", "r²SCAN rough single points on the proposed forms in our DFT code, 11 runs (209 to 211 atoms): 56 to 98 s each on 16 vCPUs (AMD EPYC, AMD EPYC 9755, Intel Xeon, Intel Xeon 6975P-C).", "relaxations with a learned potential, and not DFT, 22 runs (209 to 211 atoms): 4 to 23 s each on one shared H100.", "HSE06 relaxation in our DFT code, 13 runs (209 to 211 atoms): 394 to 2,511 s each on 16 vCPUs (AMD EPYC, AMD EPYC 9755, Intel Xeon, Intel Xeon 6975P-C).", "HSE06 single point with a search for lower states in our DFT code (210 atoms): 40 s on one H200.", "HSE06 single point with a search for lower states in our DFT code, 6 runs (209 to 211 atoms): 1,100 to 5,719 s each on 16 vCPUs (AMD EPYC, Intel Xeon).", "r²SCAN relaxation in our DFT code, 61 runs (210 to 211 atoms): 12 to 37 s each on one H100.", "r²SCAN single point with a search for lower states in our DFT code, 6 runs (211 atoms): 14 to 21 s each on one H100.", "HSE06 relaxation in our DFT code, 10 runs (211 atoms): 19 to 32 s each on one H100.", "HSE06 single point with a search for lower states in our DFT code, 4 runs (211 atoms): 37 to 55 s each on one H100.", "HISS single point with a search for lower states in our DFT code, 8 runs (209 to 211 atoms): 59 to 114 s each on one H100.", "HISS single point with a search for lower states in our DFT code (210 atoms): 93 s on one H200.", "TASK single point with a search for lower states in our DFT code, 8 runs (209 to 211 atoms): 14 to 31 s each on one H100.", "TASK single point with a search for lower states in our DFT code (210 atoms): 315 s on 16 vCPUs (AMD EPYC)."]}